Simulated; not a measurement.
{"formula": "FeCoB", "space_group": "Pmma", "property": "orbital make-up of the electronic states", "method": {"name": "r²SCAN, with Löwdin's projections of the states", "program": "our DFT code", "known_error": "In our tests on 61 crystals, our DFT code and VASP agreed within 0.05 eV on a centre and 1 point on a share nine times in ten, but another choice of orbitals often changes a share by 10 to 60% of itself, and typically moves a centre by 0.1 eV, or by 0.3 for an early metal's d and 0.7 for a metal's p."}, "notes": ["Our DFT code projects the states on free atoms' orbitals, made orthogonal by Löwdin's method, and our own script averages over energy, so counts and shares are approximate.", "A shell's centre is the mean energy of the middle 80% of its filled states, over all its element's atoms, and its marks are the means around their 10% and 90% points. Its count includes its share of the bonds, so a formally empty shell has one too.", "Energies are from the Fermi level, and states are counted down to −12 eV, or −17 for B 2p. A shell may have gaps between its marks, so its centre is a mean and needn't be a level. Weight in a distant band can pull a mark far out, and the centre too.", "Densities of states are of both spins, and are converged to about 5%, except beside narrow peaks and in dips. Those at the Fermi level are averaged over about 0.1 eV, so beside a steep edge they take in its tail.", "The rest of the states lies in shells that aren't named, such as most elements' outer s, or in no orbital, as between the atoms. Most metals' empty p shells aren't projected on, so their neighbours' counts and shares take in part of that weight.", "The remaining notes are on the crystal's structure and ground state.", "r²SCAN puts the magnetic metals Cr, Fe and Co too low in energy beside many of their compounds, so one that has been made can seem unstable, most of all where that element is among its competing phases.", "r²SCAN can give a metal moments that are too large, or that the real one lacks, and can choose the wrong order."], "structure": {"cell": {"a": 9.835, "b": 2.883, "c": 5.747}, "sites": [["Fe", "2e", 0.25, 0, 0.1551], ["Fe", "4i", 0.046, 0, 0.7791], ["Co", "2f", 0.25, 0.5, 0.8111], ["Co", "4j", 0.1206, 0.5, 0.4306], ["B", "2e", 0.25, 0, 0.5574], ["B", "4j", 0.0871, 0.5, 0.0581]], "relaxed_in": "r²SCAN", "starting_structure": "a calculated one from the Alexandria database"}, "values": {"filled_shells": {"Fe 3d": {"electrons_per_atom": 6.6, "centre_eV": -3.53, "lower_mark_eV": -6.0, "upper_mark_eV": -1.4}, "Co 3d": {"electrons_per_atom": 7.8, "centre_eV": -3.02, "lower_mark_eV": -5.5, "upper_mark_eV": -1.2}, "B 2p": {"electrons_per_atom": 2.8, "centre_eV": -5.09, "lower_mark_eV": -8.4, "upper_mark_eV": -1.7}}, "states_at_the_fermi_level_per_eV_per_atom": 0.48, "mean_states_per_eV_per_atom_in_ranges_from_the_fermi_level": {"−1.5 to 0 eV": 0.5, "−0.3 to 0 eV": 0.38, "0 to 0.3 eV": 0.55, "0 to 1.5 eV": 0.8}, "shares_at_the_fermi_level_percent": {"Fe 3d": 50, "Co 3d": 37, "B 2p": 8, "the rest": 5}, "states_at_the_fermi_level_per_eV_per_atom_of_its_element": {"Fe 3d": 0.71, "Co 3d": 0.53, "B 2p": 0.11}}, "ground_state": {"method": "r²SCAN", "program": "our DFT code", "energy_above_hull_meV_per_atom": 18, "magnetic_order": "ferromagnetic"}, "notes_on_the_results": {"notes": ["Within 1.5 eV of the Fermi level the density of states, per eV and atom and averaged over about 0.1 eV, is highest (1.11) at +0.85 eV. Within 1.5 eV of the Fermi level it is lowest (0.32) at −0.40 eV."]}, "run_times": {"this_property": ["Our DFT code, r²SCAN single point with density of states (18 atoms, 288 k-points, 1,932-point k-mesh for the density of states, spin-polarised): 2.5 min on 16 vCPUs (AMD EPYC)."]}}